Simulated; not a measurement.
{"formula": "Sc2Mo3O12", "space_group": "Pbcn", "property": "lattice thermal conductivity", "of": {"temperature_K": 300}, "method": {"name": "the phonons' Boltzmann equation with three-phonon, four-phonon and isotope scattering, and wave-like tunnelling between branches, on forces from r²SCAN", "program": "The DFT code, phono3py 4.13 and FourPhonon 1.3, with our own scripts for the force constants", "known_error": "In our tests near 300 K, some in PBEsol, crystals that were too anharmonic for this method or had imaginary modes came out at 0.3 to 4 times the measured value."}, "notes": ["The crystal is taken as perfectly ordered, and any mixing of its elements on one kind of site, as in a solid solution, would usually lower the conductivity, and greatly if their masses differ widely.", "An element's sites are numbered in the order in which the structure lists them.", "Wavevectors q are in the reciprocal axes of the conventional cell.", "The remaining notes are on the crystal's structure and ground state.", "In a wide-gap oxide of Ti, V, Nb, Ta, Mo or W, the gap in r²SCAN is typically 0 to 15% below the measured edge of absorption, by our tests."], "caution": "Some of these results are doubtful; see the notes after them.", "values": {"conductivity_W_per_m_K": null}, "structure": {"cell": {"a": 13.296, "b": 9.591, "c": 9.686}, "sites": [["Sc", "8d", 0.119, 0.2492, 0.0349], ["Mo", "4c", 0, 0.9753, 0.25], ["Mo", "8d", 0.1447, 0.3968, 0.3804], ["O", "8d", 0.0275, 0.3231, 0.4225], ["O", "8d", 0.0592, 0.13, 0.8749], ["O", "8d", 0.0909, 0.0824, 0.1706], ["O", "8d", 0.1402, 0.4216, 0.9074], ["O", "8d", 0.1709, 0.3638, 0.2049], ["O", "8d", 0.2386, 0.3226, 0.4859]], "relaxed_in": "r²SCAN", "starting_structure": "a calculated one from the Materials Project"}, "ground_state": {"method": "r²SCAN", "program": "dft", "energy_above_hull_meV_per_atom": 0, "magnetic_order": "none"}, "notes_on_the_results": {"notes": ["The conductivity isn't settled, since the calculation gives its phonons a mean width of 17.1% of their frequencies, counting none as over 100%, which is too wide for the method, whose limit is 8%. That width may be the method's error, since the crystal has stiff bonds, with phonons up to 1005 cm⁻¹, and where such bonds swing, as in a molecular ion, this method can overstate four-phonon scattering. Without four-phonon scattering, whose calculated rates are unsure once they are so high, the mean width would be 5.6%. The fitted force constants give no imaginary phonon.", "The solution itself came to 0.86 W/(m K), as a mean over directions. That and the figures below may be far off, and count as no values. In our tests, crystals that were too anharmonic mostly came out at 0.4 to 0.9 times their measured conductivities, but CuI at 4 times. The force constants were fitted to the forces in 36 randomly displaced supercells, with Born charges found by perturbation theory with r²SCAN.", "By direction, the solution came to 0.76 W/(m K) along a, 0.94 along b and 0.88 along c.", "The heat capacity is 1.69 MJ/(m³ K). In displacements as large as classical thermal motion's, the cubic forces are 15% of the harmonic ones. The strongest bonds set that figure, which says little of a loosely held atom. Over all the modes, most of which carry little heat, the phonons' widths are on average 17.1% of their frequencies, and would be 5.6% without four-phonon scattering. Four-phonon collisions make 47% of the scattering of those that carry the heat.", "Half of the heat is carried by phonons below 108 cm⁻¹, and nine tenths below 312, in a spectrum that reaches 1005 and whose widest gap runs from 422 to 813. Half is carried by free paths of over 0.48 nm, in modes that hold 5.9% of the heat capacity. Half is carried by phonons that are faster than 1.4 km/s, and half by those that live longer than 0.36 ps. These medians follow whichever modes still carry the heat, so more scattering can raise them.", "By frequency, in steps of 50 cm⁻¹ from zero, the shares of the heat are 32, 16, 13, 10, 10, 7, 4 and 4%, with 2% above 400. By branch, counted from the lowest at each wavevector, the first 6 carry 8, 9, 4, 4, 4 and 2%, and the other 198 together 70%.", "These are the 8 modes with the largest shares of the heat on this mesh of 75 wavevectors, each with its number of equivalent wavevectors, its frequency, speed and lifetime, and their joint share: branch 2 at q = (0, 1/5, 0), ×2, 21 cm⁻¹, 2.8 km/s, 3.7 ps, 3.5%; branch 2 at q = (0, 1/5, 1/5), ×4, 26 cm⁻¹, 2.3 km/s, 2.7 ps, 3.2%; branch 1 at q = (0, 1/5, 0), ×2, 17 cm⁻¹, 2.3 km/s, 4.6 ps, 3.0%; branch 5 at q = (0, 1/5, 0), ×2, 36 cm⁻¹, 4.6 km/s, 1.0 ps, 2.6%; branch 3 at q = (0, 0, 1/5), ×2, 22 cm⁻¹, 2.9 km/s, 2.2 ps, 2.2%; branch 1 at q = (0, 1/5, 1/5), ×4, 23 cm⁻¹, 2.3 km/s, 1.0 ps, 1.2%; branch 1 at q = (0, 0, 1/5), ×2, 16 cm⁻¹, 1.9 km/s, 1.7 ps, 0.8%; branch 71 at q = (1/3, 2/5, 1/5), ×8, 207 cm⁻¹, 3.0 km/s, 0.26 ps, 0.7%. The modes nearest Γ also stand for the longer waves that the mesh misses, so their shares, and those of the lowest frequencies, depend on the mesh. The four-phonon rates are sampled at random, so the lifetime and share of a mode that is scattered mostly that way can be far off.", "It would be 25% higher without four-phonon scattering, the same with one isotope of each element, and the same by relaxation times, which treat every collision as resisting the flow. Tunnelling between modes gives 86% of it, or 0.74 W/(m K), which is left out of the shares of the heat above. In grains of 100 nm, whose walls scatter every phonon, it is 0.86 W/(m K), or 100% as much. Of the heat in those grains, tunnelling aside, half is carried below 111 cm⁻¹ and nine tenths below 314, and the lowest three branches carry 20%. With the bulk crystal's tunnelling, the conductivity within such a grain is 0.76 W/(m K) along a, 0.94 along b and 0.88 along c. Tunnelling isn't calculated again for the mean values without four-phonon scattering, with one isotope of each element and in grains, but is held at 0.74 W/(m K).", "By the fitted force constants, the lowest optical mode at Γ is 16 cm⁻¹, with 89% of its kinetic energy on O (23% on O4 and 17% on O2) and 11% on Mo (10% on Mo1); and the lowest mode of the waves that double the cell, at q = (1/2, 1/2, 0), is 9 cm⁻¹, with 62% of its kinetic energy on O (24% on O2 and 10% on O3) and 29% on Mo (28% on Mo2). Under 40 cm⁻¹ the fit can be off by tens of cm⁻¹, and can hide a weak instability.", "At 300 K its phonons are strongly damped. Heat then also shifts their frequencies, which is left out, and can change the value by a third or more. The widths and the four-phonon share may be too high, and the conductivity too low, since the crystal has stiff bonds, with phonons up to 1005 cm⁻¹, and where such bonds swing, as in a molecular ion, this method can overstate four-phonon scattering.", "In its harmonic spectrum, by frozen waves, a mode at Γ or on the zone's boundary is too soft, beside the calculation's noise, to be sure of its frequency or that it's real."]}, "run_times": {"this_property": ["Drawing of randomly displaced supercells: 7 s on 4 vCPUs (AMD EPYC).", "r²SCAN single point, 40 runs: from 20 s (204 atoms, 1 k-point) to 2.0 min (340 atoms, 2 k-points) on 16 vCPUs, summing to 38 min.", "r²SCAN DFPT permittivity and Born charges with their ground state (68 atoms, 8 k-points, further k-points of its own for the field's response): 3.2 min on 16 vCPUs (Intel Xeon).", "phono3py and FourPhonon, phonon Boltzmann transport with three-phonon scattering and randomly sampled four-phonon processes, after a fit of force constants to given forces (68 atoms, 75 three-phonon q-points): 16 min on 16 vCPUs (AMD EPYC).", "Together these used 15 vCPU-hours."]}}